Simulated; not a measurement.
{"formula": "CaYCuTe2Se", "space_group": "Cmcm", "property": "electronic permittivity and Born charges", "method": {"name": "HSE06 perturbation theory, with the ions held, on the structure from r²SCAN+rVV10", "program": "dft", "known_error": "In our tests of HSE06 on 19 crystals without moments, the electronic permittivity was typically 2% from the measured one, and at worst 35% too low."}, "notes": ["The structure's stability wasn't tested in HSE06.", "The values leave out spin–orbit coupling.", "The remaining notes are on the crystal's structure and ground state.", "r²SCAN+rVV10 puts Cu's and Ag's filled d levels too high, so such a compound's gap is typically 0.6 to 1.1 eV too narrow, and can close.", "With spin–orbit coupling a gap in r²SCAN+rVV10 is usually too narrow, so it needn't be nearer the real one than the gap without."], "caution": "Some of these results are doubtful; see the notes after them.", "values": {"electronic_permittivity": null, "refractive_index": null, "principal_refractive_indices": null, "birefringence": null, "reflectance_below_the_gap": null, "electronic_polarisability_Å3_per_formula_unit": null, "electronic_permittivity_tensor": null, "born_charges_e": null}, "structure": {"cell": {"a": 4.175, "b": 13.958, "c": 10.667}, "sites": [["Ca", "4c", 0, 0.2668, 0.25], ["Y", "4a", 0, 0, 0], ["Cu", "4c", 0, 0.5219, 0.25], ["Te", "8f", 0, 0.3513, 0.5694], ["Se", "4c", 0, 0.9219, 0.25]], "relaxed_in": "r²SCAN+rVV10", "starting_structure": "a calculated one from the Open Quantum Materials Database"}, "ground_state": {"method": "r²SCAN+rVV10", "program": "dft", "energy_above_hull_meV_per_atom": 36, "magnetic_order": "none"}, "notes_on_the_results": {"notes": ["Those differ slightly, which adds to the error of any difference between the runs, and can by itself fail a check.", "The numbers that follow are only as calculated, and are too unsure to count as results. The response to a field didn't converge with the k-points of our usual mesh, and no finer one was run.", "Electronic permittivity ε∞, with the ions held: 7.90 along a, 7.71 along b and 7.64 along c, with a mean of 7.75. Well below the gap and above the vibrations, the mean gives a refractive index of 2.784, and the birefringence is 0.048.", "Born charges in e, as means over directions: Ca +2.93 (principal values +2.63, +2.83 and +3.32), Y +3.76 (principal values +2.70, +4.20 and +4.38), Cu +0.57, Te −2.34 (principal values −2.68, −2.60 and −1.74), Se −2.58 (principal values −3.15, −2.34 and −2.24).", "Where the gap without exact exchange is narrow or closed, as it is here, HSE06's electronic permittivity can be far off."]}, "run_times": {"this_property": ["HSE06 single point (12 atoms, 24 k-points): 36 s on 16 vCPUs (Intel Xeon).", "HSE06 DFPT permittivity and Born charges with their ground state (12 atoms, 24 k-points): 14 min on 32 vCPUs (Intel Xeon).", "r²SCAN DFPT permittivity and Born charges with their ground state (12 atoms, 24 k-points): 1.7 min on 16 vCPUs (AMD EPYC).", "r²SCAN DFPT permittivity and Born charges with their ground state (12 atoms, 96 k-points, 324-point k-mesh for the density and further k-points of its own for the field's response): 4.2 min on 16 vCPUs (Intel Xeon).", "Together these used 9.1 vCPU-hours."]}}